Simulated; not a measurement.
{"formula": "SrCaAuAs", "space_group": "F-43m", "property": "effective masses", "method": {"name": "r²SCAN+rVV10 without spin–orbit coupling or phonons, as the bare bands' conductivity masses, averaged over each edge's carriers at 300 K", "program": "The DFT code and BoltzTraP2 26.3.1", "known_error": "In our tests against HSE06 with spin–orbit coupling, r²SCAN's mean masses were 8% off for the electrons of 12 semiconductors and 13% off for the holes of nine, which were mostly too light."}, "notes": ["The distance to the next band is the least at one k-point, among the states within 0.1 eV of the edge.", "Spin–orbit coupling on its heavy atoms can change the masses markedly.", "Coordinates of k are in the reciprocal axes of the conventional cell."], "caution": "The crystal's structure or ground state is in some doubt; see the notes after the results.", "structure": {"cell": {"a": 7.382}, "sites": [["Sr", "4a", 0, 0, 0], ["Ca", "4b", 0.5, 0.5, 0.5], ["Au", "4c", 0.25, 0.25, 0.25], ["As", "4d", 0.75, 0.75, 0.75]], "relaxed_in": "r²SCAN+rVV10", "starting_structure": "a calculated one from the Alexandria database"}, "values": {"electron_mass_mₑ": 0.16, "electron_density_of_states_mass_mₑ": 1.2, "effective_density_of_conduction_states_at_300_K_per_cm3": 3.4e+19, "conduction_bottom_at": "near k = (0.42, 0, 0)", "distance_to_the_next_conduction_band_eV": 1.17, "hole_mass_mₑ": 0.17, "hole_density_of_states_mass_mₑ": 0.68, "effective_density_of_valence_states_at_300_K_per_cm3": 1.4e+19, "valence_top_at": "L", "distance_to_the_next_valence_band_eV": 1.18}, "ground_state": {"method": "r²SCAN+rVV10", "program": "dft", "energy_above_hull_meV_per_atom": 81, "magnetic_order": "none"}, "notes_on_the_results": {"notes": ["The remaining notes are on the crystal's structure and ground state.", "At its size, the gap in r²SCAN+rVV10 is typically 20 to 40% too narrow, by our tests, and can be under half the real one."]}, "run_times": {"this_property": ["r²SCAN+rVV10 single point with band energies, 6 runs (4 atoms, 6×6×6 k-mesh): from 8 s (bands at 29 k-points) to 16 s (bands at 114 k-points) on 4 vCPUs (AMD EPYC), summing to 76 s.", "BoltzTraP2, band interpolation and Boltzmann transport (4 atoms, 4 bands, 592 irreducible k-points): 32 s on 4 vCPUs (AMD EPYC).", "Together these used 7.2 vCPU-minutes."]}}